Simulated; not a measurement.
{"formula": "C24H24N2O2", "space_group": "P-1", "property": "refractive index and optical absorption", "method": {"name": "r²SCAN+rVV10 by independent particles, moved to HSE06's gap, without excitons, local fields, phonons or spin–orbit coupling", "program": "dft", "known_error": "In our tests on three crystals of molecules or rare-gas atoms the refractive index was 6 to 9% too high, partly because their relaxed cells are denser than the measured ones."}, "notes": ["Local fields, which are strong in a molecule or a molecular ion, would lower the index most along its bonds, and can halve the birefringence, though they hardly changed a carbonate's.", "The onsets rest on HSE06's gap, which is too narrow in such crystals, and leave out excitons, which lower a real edge and so take back much of that error, or reverse it. In our two tests, that gap lay 0.3 and 0.4 eV above the measured edge of absorption.", "Coordinates of k are in the reciprocal axes of the conventional cell.", "The remaining notes are on the crystal's structure and ground state.", "In a crystal of molecules, the gap in r²SCAN+rVV10 was typically 35 to 45% narrower than by G₀W₀ in our tests."], "values": {"refractive_index_at_long_wavelengths": 1.78, "electronic_permittivity": 3.15, "refractive_index_at_589_nm": 1.82, "refractive_index_at_589_nm_by_polarisation": {"at 47° from b": 1.61, "at 11° from a": 1.86, "at 34° from c": 1.98}, "birefringence_at_long_wavelengths": 0.327, "birefringence_at_589_nm": 0.371, "abbe_number": 22, "onset_of_direct_absorption_at_1_per_μm_eV": 4.36, "onset_above_band_gap_eV": 0.08, "onset_of_direct_absorption_at_10_per_μm_eV": 4.41, "direct_absorption_at_589_nm_per_μm": 0, "efficiency_of_an_ideal_solar_cell_0.5_μm_thick_by_direct_absorption_percent": 0.0}, "structure": {"cell": {"a": 5.167, "b": 9.64, "c": 9.692, "alpha": 98.15, "beta": 98.23, "gamma": 101.78}, "sites": [["C", "2i", 0.0312, 0.0777, 0.3901], ["C", "2i", 0.0783, 0.1575, 0.2715], ["C", "2i", 0.1192, 0.6495, 0.3571], ["C", "2i", 0.1225, 0.7217, 0.9087], ["C", "2i", 0.1411, 0.7324, 0.2513], ["C", "2i", 0.2176, 0.0105, 0.6067], ["C", "2i", 0.2481, 0.0876, 0.4976], ["C", "2i", 0.271, 0.5468, 0.3691], ["C", "2i", 0.3163, 0.7151, 0.1566], ["C", "2i", 0.3311, 0.8013, 0.0393], ["C", "2i", 0.4456, 0.5281, 0.2749], ["C", "2i", 0.4678, 0.6117, 0.1697], ["H", "2i", -0.0172, 0.6659, 0.4297], ["H", "2i", 0.0212, 0.8119, 0.2425], ["H", "2i", 0.0801, 0.2916, 0.0676], ["H", "2i", 0.155, 0.6137, 0.8774], ["H", "2i", 0.2545, 0.4818, 0.4513], ["H", "2i", 0.3096, 0.8166, 0.7542], ["H", "2i", 0.2917, 0.9074, 0.0724], ["H", "2i", 0.388, 0.0211, 0.6901], ["H", "2i", 0.4402, 0.1572, 0.4958], ["H", "2i", 0.3935, 0.4022, 0.9025], ["H", "2i", 0.4373, 0.5526, 0.7167], ["H", "2i", 0.4692, 0.182, 0.9897], ["O", "2i", 0.301, 0.1797, 0.2345], ["N", "2i", 0.1327, 0.7979, 0.7904]], "relaxed_in": "r²SCAN+rVV10", "starting_structure": "a measured one from the Crystallography Open Database"}, "ground_state": {"method": "r²SCAN+rVV10", "program": "dft", "energy_above_hull_meV_per_atom": 139, "magnetic_order": "none"}, "notes_on_the_results": {"notes": ["Every transition is moved up by 0.74 eV, which makes the least direct gap 4.33 eV, as in HSE06. The band gap in HSE06 is 4.28 eV, and without phonons nothing is absorbed between the two.", "The transition across r²SCAN+rVV10's least direct gap, at a point near k = (−0.53, 0.2, 0.11), is weak: its Kane energy 2|p|²/m is 0.01 eV, as a mean over polarisations. The first transition at that point whose mean Kane energy is 1 eV or more lies 0.29 eV higher. But absorption is strong just above that gap, so the transition across the least direct gap doesn't describe the edge.", "Some polarisation reaches 1 per μm at 4.35 eV, and at 4.53 eV all of them do, a spread of 0.18 eV. The first polarisation lies at 35° from c and the last at 44° from b, 89° apart.", "Up to 11 eV, the mean ε₂, smoothed by 0.1 eV, has peaks of 1.8 at 4.9 eV, 6.5 at 6.1 eV and 1.1 at 8.2 eV.", "The remaining notes are on the crystal's structure and ground state.", "Its volume ends 5% smaller than in the measured structure from which it began. The calculation leaves out thermal and zero-point expansion."]}, "run_times": {"this_property": ["HSE06 single point with band energies (52 atoms, 12 k-points, bands at 5 k-points): 25 s on 16 vCPUs (AMD EPYC).", "r²SCAN+rVV10 single point with independent-particle optics (52 atoms, 48 k-points, 12-point k-mesh for the optics, 189 bands, k·p interpolation between the k-points): 25 s on 16 vCPUs (AMD EPYC).", "r²SCAN+rVV10 single point with independent-particle optics (52 atoms, 48 k-points, 1 k-point for the optics, 76 empty bands): 23 s on 16 vCPUs (AMD EPYC).", "Together these used 19 vCPU-minutes."]}}